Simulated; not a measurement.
{"formula": "ZrSn2", "space_group": "Fddd", "property": "core-level shift in X-ray photoemission", "of": {"line": "Sn 3d", "reference": "white tin, in space group 141"}, "method": {"name": "r²SCAN without spin–orbit coupling, with a core electron lifted to the Fermi level on one atom in a supercell of 24 atoms, and the valence electrons relaxed (ΔSCF). Our own script subtracts the reference crystal's result", "program": "VASP 6.6.1", "known_error": "In our tests on 43 lines of metals it missed the measured shifts by 0.3 eV on average, and Pd's and Pt's in intermetallics were about 0.6 too high."}, "notes": ["A positive shift is a higher binding energy than the reference's. The initial-state part is from the level's depth in the ground state, and the screening part is positive where the hole is screened less well than in the reference. Satellites, vibrations and surfaces are left out.", "The level's depth is from the crystal's own cell, and the screening part from two runs of the supercell with the same settings, with the hole and without. There the hole's atom is a species of its own, and the others may have softer PAW files.", "The reference was calculated at its measured structure."], "caution": "The crystal's structure or ground state is in some doubt; see the notes after the results.", "values": {"binding_energy_from_the_fermi_level_eV": 484.79, "binding_energy_shift_eV": -0.11, "initial_state_part_eV": -0.24, "screening_part_eV": 0.13, "counted_from": "the Fermi level", "reference_counted_from": "the Fermi level"}, "structure": {"origin_choice": 2, "cell": {"a": 5.692, "b": 9.658, "c": 9.952}, "sites": [["Zr", "8a", 0.125, 0.125, 0.125], ["Sn", "16f", 0.125, 0.456, 0.125]], "relaxed_in": "r²SCAN", "starting_structure": "a calculated one from the Materials Project"}, "ground_state": {"method": "r²SCAN", "program": "our DFT code", "energy_above_hull_meV_per_atom": 0, "magnetic_order": "none"}, "notes_on_the_results": {"notes": ["The remaining notes are on the crystal's structure and ground state.", "Learned potentials relaxed some other structures of this formula and put them higher, and DFT didn't calculate them, so one may still be lower."]}, "run_times": {"this_property": ["VASP, r²SCAN ground state with its core levels, 2 runs: 51 s (2 atoms, 4,320 k-points) and 96 s (6 atoms, 9×9×9 k-mesh) on 16 vCPUs.", "VASP, r²SCAN ΔSCF core-level binding energy from a ground state and a core-hole run, 2 runs: 2.8 min (32 atoms, 3×3×3 k-mesh) and 4.2 min (24 atoms, 48 k-points) on 16 vCPUs (AMD EPYC).", "Together these used 2.5 vCPU-hours.", "Its runs, timed or not, include those on its reference."]}}